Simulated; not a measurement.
{"formula": "YMg6Zr", "space_group": "P-6m2", "property": "relaxed structure and formation energy", "method": {"name": "r²SCAN", "program": "dft", "known_error": "On alloys and other crystals with few anions or none in our tests, it missed measured formation enthalpies by 0.05 eV per atom and volumes by 1.5% on average. Its competing phases and elements may have used any of our builds. Put on one zero, their energies agreed within 0.13 meV per atom in nine of ten, but about one magnetic run in fifty ended in another state."}, "notes": ["A learned potential took the relaxation's first steps, and DFT finished it. No distortion of lower symmetry was looked for, except any that an order of spins or orbitals brings, so the crystal may be unstable against one.", "The hull is built from a list of measured and predicted phases of these elements, in the same method. Most of those were relaxed by a learned potential and then loosely by DFT, which in a few left the potential's cell as it was.", "In our tests the cohesive energies of 22 transition metals missed by 0.4 eV per atom on average, and a compound carries its elements' errors in proportion.", "The states at the Fermi level are averaged over about 0.1 eV.", "A label such as Mg1 counts that element's sites, in the structure's order.", "The formation energy is relative to hcp Y (ferromagnetic in r²SCAN, unlike the real metal; the moments lower that metal by about 40 meV per Y atom), hcp Mg and ω-Zr (lower in r²SCAN than its usual form)."], "structure": {"cell": {"a": 6.492, "c": 5.104}, "sites": [["Y", "1a", 0, 0, 0], ["Mg", "3j", 0.4978, 0.5022, 0], ["Mg", "3k", 0.829, 0.171, 0.5], ["Zr", "1d", "1/3", "2/3", 0.5]], "relaxed_in": "r²SCAN", "before_relaxation": {"source": "a calculated one from the Alexandria database", "space_group": "P-6m2", "cell": {"a": 6.506, "c": 5.108}, "sites": [["Y", "1a", 0, 0, 0], ["Mg", "3j", 0.4965, 0.5035, 0], ["Mg", "3k", 0.8291, 0.1709, 0.5], ["Zr", "1d", "1/3", "2/3", 0.5]]}}, "values": {"formation_energy_eV_per_atom": -0.015, "energy_above_hull_meV_per_atom": 43, "cohesive_energy_eV_per_atom": 2.52, "band_gap_eV": 0.0, "states_at_fermi_level_per_eV_per_atom": 0.59, "unenhanced_sommerfeld_coefficient_mJ_per_K2_per_mol_of_atoms": 1.4, "density_g_per_cm3": 2.91, "volume_Å3_per_atom": 23.29, "magnetic_order": "none", "dimensions_of_bonding": 3, "is_polar": false, "nearest_neighbours_Å": {"Mg–Zr": 3.15, "Mg–Mg": 3.16, "Y–Mg": 3.2}, "neighbours": {"Y": "12 Mg (6 at 3.20 and 6 at 3.25 Å) [anticuboctahedron]", "Mg1": "2 Zr at 3.15 Å, 8 Mg (4 at 3.16, 2 at 3.20 and 2 at 3.29 Å) and 2 Y at 3.25 Å [anticuboctahedron]", "Mg2": "8 Mg (6 at 3.16 and 2 at 3.33 Å), 2 Y at 3.20 Å and 2 Zr at 3.25 Å [anticuboctahedron]", "Zr": "12 Mg (6 at 3.15 and 6 at 3.25 Å) [anticuboctahedron]"}, "lowest_mixture_of_other_formulas": [{"formula": "Y2Mg7", "space_group": "Cmcm", "share_of_atoms": 0.562, "formation_energy_eV_per_atom": -0.092, "structure_is_by_analogy": true}, {"formula": "MgZr", "space_group": "P4/nmm", "share_of_atoms": 0.25, "formation_energy_eV_per_atom": -0.023, "structure_is_from": "OQMD"}, {"formula": "Mg", "share_of_atoms": 0.188}], "energy_above_that_mixture_meV_per_atom": 43}, "notes_on_the_results": {"notes": ["Another structure of this formula, one from the Materials Project in space group P4/mmm, lies 23 meV per atom below the crystal. That structure has a formation energy of −0.038 eV per atom and 23.7 Å³ per atom, and is listed with 8 atoms in its primitive cell. On its own mesh of k-points, that structure's gap is zero in r²SCAN.", "No lower state came from starting with parallel or opposed spins."]}, "run_times": {"relaxation_and_ground_state": ["The learned potential PET-MAD, first guess at the structure, which DFT may not use (8 atoms): 12 s on 4 vCPUs (AMD EPYC).", "r²SCAN single point, 7 runs: from 14 s (8 atoms, 252 k-points, light settings) to 40 s (16 atoms, 144 k-points, spin-polarised, light settings) on 4 vCPUs (Intel Xeon), summing to 2.5 min.", "r²SCAN single point, 2 runs (16 atoms, spin-polarised, light settings): 14 s (144 k-points) and 17 s (126 k-points) on 16 vCPUs (AMD EPYC).", "r²SCAN relaxation (8 atoms, 288 k-points, 4 steps): 30 s on 4 vCPUs (Intel Xeon).", "r²SCAN single point with band energies (8 atoms, 288 k-points, bands at 116 k-points): 24 s on 4 vCPUs (Intel Xeon).", "Together these used 23 vCPU-minutes."]}}